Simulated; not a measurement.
{"formula": "KSb", "space_group": "P2_1/c", "property": "large polarons", "method": {"name": "r²SCAN+rVV10, by Fröhlich's model and Feynman's solution of it, from the band masses, the Born charges and the vibrations at Γ, with the response to a field in r²SCAN", "program": "dft", "known_error": "In our tests on six simple semiconductors and halides, the electrons' coupling lay within 20% of the value that follows from measurements in five (listed by Devreese, arXiv:cond-mat/0004497) and was half of it in CuCl (whose measured phonon we took from memory), and holes, edges of d or f bands and compounds of Pb, Bi or Po weren't tested."}, "notes": ["Spin–orbit coupling is left out. Where an edge is made of the levels of Sb, other than s levels, it can change that carrier's mass severalfold, and the other values change with the mass.", "Masses are in electron masses, at the polar phonons' energy from each band edge, and α is the Fröhlich coupling. The model leaves out short-range forces, which can trap a carrier whatever its α.", "Here k is in the reciprocal vectors of the cell that is given.", "The remaining notes are on the crystal's structure and ground state.", "Without spin–orbit coupling, a narrow gap in r²SCAN+rVV10 of a compound of Sb, Te, Hg or Tl can be too wide as well as too narrow."], "caution": "Some of these results are doubtful; see the notes after them.", "values": {"electron_frohlich_coupling": 0.893, "electron_polaron_binding_meV": 13, "electron_polaron_mass_m_e": 0.53, "hole_frohlich_coupling": 1.73, "hole_polaron_binding_meV": 25, "hole_polaron_mass_m_e": 2.4, "mean_longitudinal_polar_phonon_meV": 14}, "structure": {"cell": {"a": 7.149, "b": 6.932, "c": 13.352, "beta": 115.02}, "sites": [["K", "4e", 0.2205, 0.0992, 0.3313], ["K", "4e", 0.2403, 0.6675, 0.5325], ["Sb", "4e", 0.3175, 0.1677, 0.6217], ["Sb", "4e", 0.3207, 0.5995, 0.2869]], "relaxed_in": "r²SCAN+rVV10", "starting_structure": "a measured one from the Crystallography Open Database"}, "ground_state": {"method": "r²SCAN+rVV10", "program": "dft", "energy_above_hull_meV_per_atom": 0, "magnetic_order": "none"}, "notes_on_the_results": {"notes": ["ε∞ is 7.24 and ε₀ is 10.1, and 1/ε∞ − 1/ε₀, as a mean over directions, is 0.0412. The longitudinal polar modes that screen most lie between 9 and 16 meV.", "Electrons, at a point near k = (0.25, 0, −0.06): the conductivity mass is 0.45, and α uses ⟨√m⟩² = 0.46. Summed over the polar modes, α is 0.89, and with a mean phonon of 14 meV the length √(ħ/2mω) is 24.6 Å. The polaron is bound by 12.5 meV, and its mass is 0.53.", "Holes, at a point near k = (0.12, 0, 0.25): the conductivity mass is 1.7, and α uses ⟨√m⟩² = 1.6. Summed over the polar modes, α is 1.73, and with a mean phonon of 14 meV the length √(ħ/2mω) is 12.9 Å. The polaron is bound by 24.5 meV, and its mass is 2.4. By direction and band, the masses run from about 0.86 to 3.2 or more, so one mass stands for them only roughly.", "Each band within 0.12 eV of an edge is calculated out to 0.4 Å⁻¹ from it, and interpolated smoothly between the calculated directions. The conductivity mass is from the carriers' mean squared speed in those bands, by Boltzmann's weights. Their kT is set to two fifths of the phonons' energy, so that a parabolic band's current would be carried at that energy.", "For the coupling and the range of masses, a band is taken as a parabola in each direction, which understates α and the polaron's mass where it flattens further out. Where it doesn't reach the phonons' energy, the parabola is fitted where it comes nearest to that, and is rough. In the coupling, a split-off band counts by its Boltzmann factor at 300 K, or is left out if it's over 0.04 eV away and flat in some direction. A polaron's mass is the conductivity mass times the factor that Feynman's whole solution gives for the ellipsoid that best fits its band.", "With so narrow a calculated gap, ε∞ and a light band's mass can be far off, and the polarons' values with them.", "The remaining notes are on the crystal's structure and ground state.", "Learned potentials relaxed some other structures of this formula and put them higher, and DFT didn't calculate them, so one may still be lower."]}, "run_times": {"this_property": ["r²SCAN+rVV10 finite-difference Γ-point phonons with their ground state (16 atoms, 48 k-points): 4.5 min on 16 vCPUs (AMD EPYC).", "r²SCAN DFPT permittivity and Born charges with their ground state (16 atoms, 48 k-points, further k-points of its own for the field's response): 3.3 min on 16 vCPUs (Intel Xeon).", "r²SCAN+rVV10 single point with band energies, 2 runs (16 atoms, 48 k-points): 26 s (bands at 196 k-points) and 29 s (bands at 197 k-points) on 16 vCPUs (AMD EPYC).", "r²SCAN+rVV10 single point with band energies (16 atoms, 48 k-points, bands at 1 k-point): 8 s on 16 vCPUs (AMD EPYC).", "Together these used 2.4 vCPU-hours."]}}